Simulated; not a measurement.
{"formula": "C14H8N2", "space_group": "P2_1/c", "property": "electric field gradients and quadrupole couplings", "method": {"name": "r²SCAN+rVV10", "program": "dft", "known_error": "In our tests on 74 crystals, 83 quadrupole couplings of various elements lay typically 10% from the measured ones, and within 25% four times in five, though small ones can be far off."}, "notes": ["The gradients are for atoms at rest. Vzz is the tensor's principal value of largest size. A coupling is the size of eQVzz/h, for the isotope's tabulated quadrupole moment Q (Stone, IAEA, INDC(NDS)-0833, 2021). A site's number counts its element's sites in the structure's order.", "Our tests had no ²H, and no ¹⁴N in a molecule. Where water or a CH₃, NH₃ or NH₄ group turns, a measured coupling is an average, and can be far smaller.", "The remaining notes are on the crystal's structure and ground state.", "In a crystal of molecules, the gap in r²SCAN+rVV10 was typically 35 to 45% narrower than by G₀W₀ in our tests."], "structure": {"cell": {"a": 3.688, "b": 7.965, "c": 15.222, "beta": 93.38}, "sites": [["C", "4e", 0.0411, 0.0421, 0.0401], ["C", "4e", 0.047, 0.7139, 0.4514], ["C", "4e", 0.0417, 0.2108, 0.6302], ["C", "4e", 0.212, 0.5447, 0.6121], ["C", "4e", 0.2188, 0.7008, 0.0252], ["C", "4e", 0.289, 0.047, 0.1894], ["C", "4e", 0.2987, 0.7183, 0.6027], ["H", "4e", 0.0235, 0.5791, 0.8597], ["H", "4e", 0.2841, 0.5689, 0.0183], ["H", "4e", 0.4276, 0.5154, 0.7454], ["H", "4e", 0.4335, 0.7187, 0.1588], ["N", "4e", 0.2054, 0.2088, 0.1984]], "relaxed_in": "r²SCAN+rVV10", "starting_structure": "a measured one from the Crystallography Open Database"}, "values": {"sites": {"C1": {"Vzz_1e21_V_per_m2": 3.0, "asymmetry": 0.04}, "C2": {"Vzz_1e21_V_per_m2": 2.89, "asymmetry": 0.14}, "C3": {"Vzz_1e21_V_per_m2": 2.55, "asymmetry": 0.5}, "C4": {"Vzz_1e21_V_per_m2": 2.95, "asymmetry": 0.14}, "C5": {"Vzz_1e21_V_per_m2": 2.64, "asymmetry": 0.4}, "C6": {"Vzz_1e21_V_per_m2": 2.8, "asymmetry": 0.54}, "C7": {"Vzz_1e21_V_per_m2": 3.17, "asymmetry": 0.3}, "H1": {"Vzz_1e21_V_per_m2": 2.77, "asymmetry": 0.08, "isotope": "2H", "quadrupole_coupling_size_MHz": 0.191, "highest_NQR_line_MHz": 0.147}, "H2": {"Vzz_1e21_V_per_m2": 2.89, "asymmetry": 0.06, "isotope": "2H", "quadrupole_coupling_size_MHz": 0.2, "highest_NQR_line_MHz": 0.152}, "H3": {"Vzz_1e21_V_per_m2": 2.76, "asymmetry": 0.08, "isotope": "2H", "quadrupole_coupling_size_MHz": 0.191, "highest_NQR_line_MHz": 0.147}, "H4": {"Vzz_1e21_V_per_m2": 2.8, "asymmetry": 0.06, "isotope": "2H", "quadrupole_coupling_size_MHz": 0.194, "highest_NQR_line_MHz": 0.148}, "N": {"Vzz_1e21_V_per_m2": -10.2, "asymmetry": 0.34, "Vzz_axis": "at 59° to its shortest bond (to C)", "isotope": "14N", "quadrupole_coupling_size_MHz": 5.04, "highest_NQR_line_MHz": 4.21}}}, "ground_state": {"method": "r²SCAN+rVV10", "program": "dft", "energy_above_hull_meV_per_atom": 190, "magnetic_order": "none"}, "notes_on_the_results": {"notes": ["By Löwdin's projections, N's p orbital along the axis of Vzz holds 1.63 electrons, and the two across it 1.13 each on average. These counts move charge from anions to cations, so they compare only between sites with like neighbours, and to about 0.03 electron. In our tests such counts followed large changes of a gradient, but not always those of about 10%.", "The remaining notes are on the crystal's structure and ground state.", "Its volume ends 5% smaller than in the measured structure from which it began. The calculation leaves out thermal and zero-point expansion."]}, "run_times": {"this_property": ["r²SCAN+rVV10 single point with electric field gradients (48 atoms, 96 k-points): 16 s on 16 vCPUs (AMD EPYC).", "r²SCAN+rVV10 single point (48 atoms, 96 k-points): 23 s on 16 vCPUs (Intel Xeon).", "Together these used 10 vCPU-minutes."]}}